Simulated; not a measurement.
{"formula": "Sr2PdGa7", "space_group": "P-4m2", "property": "electric field gradients and quadrupole couplings", "method": {"name": "r²SCAN", "program": "our DFT code", "known_error": "In our tests on 74 crystals, 83 quadrupole couplings of various elements lay typically 10% from the measured ones, and within 25% four times in five, though small ones can be far off."}, "notes": ["The gradients are for atoms at rest. Vzz is the tensor's principal value of largest size. A coupling is the size of eQVzz/h, for the isotope's tabulated quadrupole moment Q (Stone, IAEA, INDC(NDS)-0833, 2021). A site's number counts its element's sites in the structure's order.", "The gradient at Pd is what is left of large parts that cancel. In our repeats of gradients over 0.3 × 10²¹ V/m² that passed our other checks, our DFT code's and VASP's sizes differed by over a quarter at 3 of 36 sites of Pd and 12 of 55 of Pt."], "caution": "Some of these results are doubtful; see the notes after them.", "structure": {"cell": {"a": 4.361, "c": 10.793}, "sites": [["Sr", "2g", 0, 0.5, 0.2472], ["Pd", "1a", 0, 0, 0], ["Ga", "1b", 0.5, 0.5, 0], ["Ga", "1c", 0.5, 0.5, 0.5], ["Ga", "1d", 0, 0, 0.5], ["Ga", "2g", 0, 0.5, 0.6361], ["Ga", "2g", 0, 0.5, 0.8738]], "relaxed_in": "r²SCAN", "starting_structure": "a calculated one from the Alexandria database"}, "values": {"sites": {"Sr": {"Vzz_1e21_V_per_m2": -2.07, "asymmetry": 0.32, "isotope": "87Sr", "quadrupole_coupling_size_MHz": 15.3, "highest_NQR_line_MHz": 2.53}, "Pd": {"Vzz_1e21_V_per_m2": -1.46, "asymmetry": 0.0, "isotope": "105Pd", "quadrupole_coupling_size_MHz": 23.3, "highest_NQR_line_MHz": 6.98}, "Ga1": {"Vzz_1e21_V_per_m2": -4.18, "asymmetry": 0.0, "Vzz_axis": "along c", "isotope": "69Ga", "quadrupole_coupling_size_MHz": 17.3, "highest_NQR_line_MHz": 8.65}, "Ga2": {"Vzz_1e21_V_per_m2": -5.76, "asymmetry": 0.0, "Vzz_axis": "along c", "isotope": "69Ga", "quadrupole_coupling_size_MHz": 23.8, "highest_NQR_line_MHz": 11.9}, "Ga3": {"Vzz_1e21_V_per_m2": -5.2, "asymmetry": 0.0, "Vzz_axis": "along c", "isotope": "69Ga", "quadrupole_coupling_size_MHz": 21.5, "highest_NQR_line_MHz": 10.7}, "Ga4": {"Vzz_1e21_V_per_m2": -1.23, "asymmetry": 0.09, "Vzz_axis": "along c (towards a neighbouring Ga)", "isotope": "69Ga", "quadrupole_coupling_size_MHz": 5.07, "highest_NQR_line_MHz": 2.54}, "Ga5": {"Vzz_1e21_V_per_m2": -1.81, "asymmetry": 0.38, "Vzz_axis": "at right angles to c", "isotope": "69Ga", "quadrupole_coupling_size_MHz": 7.48, "highest_NQR_line_MHz": 3.83}}}, "ground_state": {"method": "r²SCAN", "program": "our DFT code", "energy_above_hull_meV_per_atom": 22, "magnetic_order": "none"}, "notes_on_the_results": {"notes": ["By Löwdin's projections, Ga1's p orbital along the axis of Vzz holds 0.79 electrons, and the two across it 0.70 each on average; Ga2's p orbital along the axis of Vzz holds 0.77 electrons, and the two across it 0.61 each on average; Ga3's p orbital along the axis of Vzz holds 0.75 electrons, and the two across it 0.61 each on average. These counts move charge from anions to cations, so they compare only between sites with like neighbours, and to about 0.03 electron. In our tests an imbalance of under 0.2 electron followed the gradient poorly.", "At Sr and Pd, a coarser mesh of k-points may change the gradient by up to a quarter, or by 0.04 × 10²¹ V/m² where it is small."]}, "run_times": {"this_property": ["Our DFT code, r²SCAN single point with electric field gradients, 2 runs (10 atoms): 15 s (968 k-points) and 27 s (1,960 k-points) on 16 vCPUs (AMD EPYC).", "Our DFT code, r²SCAN single point (10 atoms, 432 k-points): 36 s on 4 vCPUs (AMD EPYC).", "Together these used 14 vCPU-minutes."]}}